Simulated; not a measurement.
{"formula": "Ni3Sn4", "space_group": "C2/m", "property": "optical response and colour of a metal", "method": {"name": "r²SCAN", "program": "dft", "known_error": "In our tests on 21 metals, its reflectance near 633 nm missed the measured one by 4 percentage points in the median, but by 19 to 28 in copper, TiN and AuAl₂, and in an earlier test by 38 in VN."}, "notes": ["The spectrum is that of independent particles, without local fields or spin–orbit coupling. The free electrons' damping isn't calculated, but taken as 0.1 eV. The transitions between bands are smeared by 0.1 eV, and their lifetimes, which would smooth peaks and dips, are left out.", "A reflectance is a flat surface's at normal incidence, and the colour is that of its mirror reflection in daylight. They and ε are means over polarisations. The film is free-standing and has that mean ε, and the sunlight is AM1.5G. The sphere is far smaller than the wavelength, and a value for a range is a mean over photon energy. The dip is the lowest clear local minimum from 390 to 750 nm, and its place is only rough.", "The lowest plasmon is taken as the first energy at which ε₁ rises through zero with an ε₂ under 2, or under 5 if that zero is sharp. The strongest peak of energy loss can lie far higher. Over 8 eV ε₁ often grazes zero, so the plasmon can be many eV wide, and another zero could have counted. Its energy hasn't been tested against measurement.", "The remaining notes are on the crystal's structure and ground state.", "r²SCAN puts grey tin, the reference for Sn, about 0.1 eV per atom too far below white tin, the metal (against the real difference in Mehl et al., arXiv:2010.07168). So a metal's formation energy can be about 0.1 eV too high for each Sn atom, as our fit to measured intermetallics also finds, with a wide scatter. That changes its energy above the hull only where elemental Sn is a competing phase."], "structure": {"cell": {"a": 12.183, "b": 4.059, "c": 5.2, "beta": 105.06}, "sites": [["Ni", "2a", 0, 0, 0], ["Ni", "4i", 0.2154, 0, 0.3364], ["Sn", "4i", 0.1722, 0, 0.8128], ["Sn", "4i", 0.4274, 0, 0.6864]], "relaxed_in": "r²SCAN", "starting_structure": "a measured one from the Crystallography Open Database"}, "values": {"unscreened_plasma_energy_of_free_electrons_eV": 4.89, "least_unscreened_plasma_energy_over_polarisations_eV": 3.54, "polarisation_of_plasmon_and_onset": "in the direction in which the crystal conducts best", "lowest_plasmon_eV": 15.33, "interband_onset_eV": null, "reflectance_percent": {"450 nm": 50, "550 nm": 54, "633 nm": 57, "650 nm": 57}, "permittivity_at_633_nm": {"ε1": -1.3, "ε2": 22}, "dip_in_reflectance": {"wavelength_nm": 460, "reflectance_percent": 50}, "interband_ε2": {"0.5 eV": 56, "0.75 eV": 46, "1 eV": 32, "1.25 eV": 28, "1.5 eV": 27, "2 eV": 21, "3 eV": 18, "5 eV": 8.9}, "plasmonic_quality_−ε1/ε2_at_633_nm": 0.06, "colour_CIELAB": {"L*": 79, "a*": 1, "b*": 4, "C*": 4}, "sunlight_absorbed_by_an_opaque_piece_percent": 40, "daylight_through_a_10_nm_film_percent": 22, "width_of_hyperbolic_range_eV": 0.0, "absorption_of_a_small_sphere_in_water_um2_per_um3": {"400 to 700 nm": 13, "700 to 1350 nm": 4.9}, "mean_interband_ε2_from_800_to_2500_nm": 37}, "ground_state": {"method": "r²SCAN", "program": "dft", "energy_above_hull_meV_per_atom": 7, "magnetic_order": "none"}, "notes_on_the_results": {"notes": ["The free electrons' plasma energy is 4.89 eV (5.8 along b, 5.1 at 22° from c and 3.5 at 37° from a). The plasmon is given for light polarised in the direction in which the crystal conducts best. That polarisation's ε₁ first rises through zero at 2.58 eV, but with an ε₂ of 15 that is too damped to count as a plasmon. The lowest zero that is sharp, or has little loss, is the plasmon at 15.33 eV.", "For light polarised in the direction in which the crystal conducts best, the ε₂ of the transitions between bands is already over 1 at 0.3 eV, the lowest energy that is looked at, so no onset is given. A clear window, in which it stays under 1 just above the plasmon, is looked for only where the plasmon lies under 5 eV.", "At 633 nm, by axis, ε is −3.8 + 20i along b, −3.5 + 23i at 14° from c and 3.4 + 23i at 29° from a. Depending on the polarisation, the reflectance runs from 54 to 59%, a contrast of 5 points.", "The absorption of a small sphere of it in water has no strong, clear peak between 0.5 and 5 eV, but rises to 56 μm² per μm³ by 5 eV. The sphere's plasmon needs ε₁ near −3.5 and a small ε₂.", "From 1.12 eV to 3.37 eV, ε₁ is negative for one polarisation and positive for another. But to count as hyperbolic it has to be larger in size than ε₂ in both, and no such range is 0.05 eV wide. Within that stretch it comes nearest at 1.72 eV, where ε is −5.5 + 22i along b and 5.9 + 24i nearly perpendicular to the bc plane."]}, "run_times": {"this_property": ["r²SCAN single point with independent-particle optics (7 atoms, 576 k-points, 52 empty bands): 32 min on 4 vCPUs (AMD EPYC)."]}}